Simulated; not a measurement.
{"formula": "AgBi2InS5", "space_group": "Cmc2_1", "property": "point defect", "of": {"defect": "Ag vacancy"}, "method": {"name": "HSE06 supercell at one k-point, with the atoms held where r²SCAN left them after a search in PBEsol, and corrected for its size", "program": "VASP 6.6.1, with our DFT code for the band gap and the permittivities, and pydefect 0.10.1 for the correction"}, "notes": ["Charges from +1 to −1 were calculated, in a supercell of 54 atoms whose images lie 10.6 Å apart. There, at one mean-value k-point, away from Γ, VASP relaxed eight defect structures with PBEsol, and then, with r²SCAN, the best at each charge that the defect held. A relaxation stops, often at its first step in the second functional, once it is predicted to gain under 4 meV more in the first or 8 meV in the second, and that gain is counted. One that runs out of steps may have up to 50 meV left. The size correction (after Kumagai and Oba) uses a static permittivity of 16 to 84 by axis.", "The remaining notes are on the crystal's structure and ground state.", "r²SCAN puts Cu's and Ag's filled d levels too high, so such a compound's gap is typically 0.6 to 1.1 eV too narrow, and can close.", "With spin–orbit coupling a gap in r²SCAN is usually too narrow, so it needn't be nearer the real one than the gap without."], "caution": "Some of these results are doubtful; see the notes after them.", "values": {"host_band_gap_eV": 1.86, "stable_charges": null, "transition_levels": [{"charges": "+1/-1", "above_valence_band_eV": null, "below_conduction_band_eV": null}]}, "structure": {"cell": {"a": 3.923, "b": 17.691, "c": 12.714}, "sites": [["Ag", "4a", 0, 0.0124, 0], ["Bi", "4a", 0, 0.347, 0.2778], ["Bi", "4a", 0, 0.4047, 0.7338], ["In", "4a", 0, 0.2937, 0.9828], ["S", "4a", 0, 0.0033, 0.6972], ["S", "4a", 0, 0.1453, 0.924], ["S", "4a", 0, 0.2064, 0.329], ["S", "4a", 0, 0.2192, 0.6136], ["S", "4a", 0, 0.4347, 0.9328]], "relaxed_in": "r²SCAN", "starting_structure": "a calculated one from the Alexandria database"}, "ground_state": {"method": "r²SCAN", "program": "our DFT code", "energy_above_hull_meV_per_atom": 46, "magnetic_order": "none"}, "notes_on_the_results": {"notes": ["VASP then ran HSE06 on two of the defect's structures and on the perfect cell, with the atoms held. Those are the states that were stable in r²SCAN or might become so, and the hybrid hasn't tested any other charge. The valence-band top is the perfect cell's highest level, moved by r²SCAN's step from its k-point to the true top, and the gap of 1.9 eV is HSE06's by our DFT code. These values leave out spin–orbit coupling, which narrows the ground state's gap by 0.33 eV.", "As the Fermi level rises through the gap, the defect's charge seems to go from +1 to −1. (+1/−1) isn't settled: at a charge of 0, the search for a trapped hole found only one that has at most a quarter of its orbital on any one atom, and whose depth this method can't give. Whatever that state's energy, the charges +1 and −1 cross 0.29 eV above the valence-band top and 1.57 eV below the conduction-band bottom, so the acceptor level is at least that deep. The charge of +1 may not be stable at all, since the state at a charge of 0 may lie lower.", "Counting from the valence-band top, the study from r²SCAN's energies, in the same gap, has (+1/−1) unsettled at 0.25 eV. Not all of that study's levels are settled.", "At a charge of −1, its 4 nearest S (at first 2.54 Å away) move about 0.1 Å inwards. At a charge of +1, its 4 nearest S (at first 2.54 Å away) move by up to 0.2 Å outwards and 0.6 Å inwards, and two S have formed a bond of 2.08 Å."], "on_the_method": {"known_error": "This sort of defect wasn't checked systematically, but donors' levels deeper than 0.1 eV were 0.3 eV from measured ones on average, and anion vacancies' 0.5 eV."}}, "run_times": {"this_property": ["Our DFT code, r²SCAN single point (18 atoms, 24 k-points): 15 s on 4 vCPUs (AMD EPYC).", "Our DFT code, HSE06 single point with band energies (18 atoms, 60 k-points, bands at 3 k-points): 4.1 min on 32 vCPUs (Intel Xeon).", "Our DFT code, r²SCAN single point with band energies (18 atoms, 81 k-points, bands at 4 k-points): 27 s on 4 vCPUs (AMD EPYC).", "Our DFT code, r²SCAN DFPT Γ-point phonons, permittivity and Born charges with their ground state (18 atoms, 81 k-points, further k-points of its own for the field's response): 2.9 min on 16 vCPUs (AMD EPYC).", "Our DFT code, r²SCAN DFPT Γ-point phonons with their ground state (18 atoms, 240 k-points): 4.5 min on 16 vCPUs (AMD EPYC).", "pydefect, finite-size charge corrections, 14 runs: 2 to 5 s each on 4 vCPUs, summing to 40 s.", "Its runs, timed or not, include those on the perfect crystal, and the semilocal search for the defect's structures."]}}